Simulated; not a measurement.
{"formula": "Sc2MgZn", "space_group": "P4/mmm", "property": "optical response and colour of a metal", "method": {"name": "r²SCAN", "program": "dft", "known_error": "In our tests on 21 metals, its reflectance near 633 nm missed the measured one by 4 percentage points in the median, but by 19 to 28 in copper, TiN and AuAl₂, and in an earlier test by 38 in VN."}, "notes": ["The spectrum is that of independent particles, without local fields or spin–orbit coupling. The free electrons' damping isn't calculated, but taken as 0.1 eV. The transitions between bands are smeared by 0.1 eV, and their lifetimes, which would smooth peaks and dips, are left out.", "A reflectance is a flat surface's at normal incidence, and the colour is that of its mirror reflection in daylight. They and ε are means over polarisations. The film is free-standing and has that mean ε, and the sunlight is AM1.5G. The sphere is far smaller than the wavelength, and a value for a range is a mean over photon energy.", "The lowest plasmon is taken as the first energy at which ε₁ rises through zero with an ε₂ under 2, or under 5 if that zero is sharp. The strongest peak of energy loss can lie far higher. Over 8 eV ε₁ often grazes zero, so the plasmon can be many eV wide, and another zero could have counted. Its energy hasn't been tested against measurement."], "caution": "The crystal's structure or ground state is in some doubt; see the notes after the results.", "structure": {"cell": {"a": 3.384, "c": 7.31}, "sites": [["Sc", "2g", 0, 0, 0.2805], ["Mg", "1c", 0.5, 0.5, 0], ["Zn", "1d", 0.5, 0.5, 0.5]], "relaxed_in": "r²SCAN", "starting_structure": "a calculated one from the Alexandria database"}, "values": {"unscreened_plasma_energy_of_free_electrons_eV": 3.1, "least_unscreened_plasma_energy_over_polarisations_eV": 3.02, "polarisation_of_plasmon_and_onset": "none, as they are those of the mean ε", "lowest_plasmon_eV": 12.63, "interband_onset_eV": null, "reflectance_percent": {"450 nm": 53, "550 nm": 54, "633 nm": 58, "650 nm": 60}, "permittivity_at_633_nm": {"ε1": -5.9, "ε2": 15}, "interband_ε2": {"0.5 eV": 62, "0.75 eV": 32, "1 eV": 41, "1.25 eV": 26, "1.5 eV": 22, "2 eV": 15, "3 eV": 7.4, "5 eV": 8.4}, "plasmonic_quality_−ε1/ε2_at_633_nm": 0.39, "colour_CIELAB": {"L*": 79, "a*": 2, "b*": 2, "C*": 2}, "sunlight_absorbed_by_an_opaque_piece_percent": 42, "daylight_through_a_10_nm_film_percent": 31, "width_of_hyperbolic_range_eV": 0.0, "absorption_of_a_small_sphere_in_water_um2_per_um3": {"400 to 700 nm": 25, "700 to 1350 nm": 5.6}, "mean_interband_ε2_from_800_to_2500_nm": 33}, "ground_state": {"method": "r²SCAN", "program": "dft", "energy_above_hull_meV_per_atom": 11, "magnetic_order": "none"}, "notes_on_the_results": {"notes": ["The free electrons' plasma energy is 3.10 eV (3.0 across c and 3.3 along c). The mean ε₁ first rises through zero at 0.76 eV, but with an ε₂ of 34 that is too damped to count as a plasmon. The lowest zero that is sharp, or has little loss, is the plasmon at 12.63 eV.", "Up to 8 eV, the mean ε₂ of the transitions between bands has a local peak of 12 at 5.7 eV. It is already over 1 at 0.3 eV, the lowest energy that is looked at, so no onset is given. A clear window, in which it stays under 1 just above the plasmon, is looked for only where the plasmon lies under 5 eV.", "At 633 nm, depending on the polarisation, it reflects 56% across c and 63% along c, a contrast of 7 points.", "Between 0.5 and 5 eV, a small sphere of it in water absorbs with its most prominent peak at 4.04 eV, where its cross-section for each volume is 60 μm² per μm³ and ε is −0.76 + 4.7i for the polarisation that absorbs most. The sphere's plasmon needs ε₁ near −3.5 and a small ε₂.", "From 3.50 eV to 4.14 eV, ε₁ is negative for one polarisation and positive for another, and that is the widest of several such stretches. But to count as hyperbolic it has to be larger in size than ε₂ in both, and no such range is 0.05 eV wide. Within that stretch it comes nearest at 3.96 eV, where ε is −1.0 + 5.3i across c and 1.4 + 6.2i along c.", "The remaining notes are on the crystal's structure and ground state.", "Learned potentials relaxed some other structures of this formula and put them higher, and DFT didn't calculate them, so one may still be lower."]}, "run_times": {"this_property": ["r²SCAN single point with independent-particle optics (4 atoms, 648 k-points, 324-point k-mesh for the optics, 58 bands, k·p interpolation between the k-points): 25 s on 4 vCPUs (AMD EPYC)."]}}